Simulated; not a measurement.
{"formula": "Ba2Mg2CuP3", "space_group": "P6_3/mmc", "property": "orbital make-up of the electronic states", "method": {"name": "r²SCAN, with Löwdin's projections of the states", "program": "our DFT code", "known_error": "In our tests on 61 crystals, our DFT code and VASP agreed within 0.05 eV on a centre and 1 point on a share nine times in ten, but another choice of orbitals often changes a share by 10 to 60% of itself, and typically moves a centre by 0.1 eV, or by 0.3 for an early metal's d and 0.7 for a metal's p."}, "notes": ["Our DFT code projects the states on free atoms' orbitals, made orthogonal by Löwdin's method, and our own script averages over energy, so counts and shares are approximate.", "A shell's centre is the mean energy of the middle 80% of its filled states, over all its element's atoms, and its marks are the means around their 10% and 90% points. Its count includes its share of the bonds, so a formally empty shell has one too.", "Energies are from the valence-band top, and states are counted down to −12 eV, or −17 for Ba 5p and P 3p. A shell may have gaps between its marks, so its centre is a mean and needn't be a level. Weight in a distant band can pull a mark far out, and the centre too.", "The shares of the highest filled and the lowest empty state are means over any states that are degenerate with them. Those within 0.3 eV can differ, since a flatter band nearby can outweigh that state.", "The rest of the states lies in shells that aren't named, such as most elements' outer s, or in no orbital, as between the atoms. Most metals' empty p shells aren't projected on, so their neighbours' counts and shares take in part of that weight.", "The empty d shell of Ba is projected on for the shares, and not for the counts.", "The d shell of Ba is wide enough to take in part of the neighbours' states, so its weight in the filled states can be too high.", "These states are calculated without spin–orbit coupling, which would split Ba 5p."], "values": {"filled_shells": {"Ba 5p": {"electrons_per_atom": 6.0, "centre_eV": -13.51, "lower_mark_eV": -13.8, "upper_mark_eV": -12.7}, "Cu 3d": {"electrons_per_atom": 9.8, "centre_eV": -2.74, "lower_mark_eV": -3.4, "upper_mark_eV": -1.7}, "P 3p": {"electrons_per_atom": 4.9, "centre_eV": -2.32, "lower_mark_eV": -4.0, "upper_mark_eV": -1.2}}, "shares_within_0.3_eV_of_the_valence_band_top_percent": {"P 3p": 54, "Cu 3d": 27, "Ba 5d": 13, "the rest": 6}, "shares_within_0.3_eV_of_the_conduction_band_bottom_percent": {"Ba 5d": 75, "P 3p": 9, "Cu 3d": 2, "the rest": 15}, "shares_of_the_highest_filled_state_percent": {"P 3p": 58, "Cu 3d": 26, "Ba 5d": 11, "the rest": 5}, "shares_of_the_lowest_empty_state_percent": {"Ba 5d": 75, "P 3p": 9, "the rest": 15}}, "structure": {"cell": {"a": 4.305, "c": 24.349}, "sites": [["Ba", "4e", 0, 0, 0.1573], ["Mg", "4f", "1/3", "2/3", 0.5384], ["Cu", "2c", "1/3", "2/3", 0.25], ["P", "2d", "1/3", "2/3", 0.75], ["P", "4f", "1/3", "2/3", 0.0699]], "relaxed_in": "r²SCAN", "starting_structure": "a calculated one, made by putting other elements into a structure from the Materials Project or the Crystallography Open Database and relaxing it with the learned potential PET-OMat"}, "ground_state": {"method": "r²SCAN", "program": "our DFT code", "energy_above_hull_meV_per_atom": 7, "magnetic_order": "none"}, "notes_on_the_results": {"notes": ["The highest energy at which Ba 5p holds most of the states is −13.22 eV, and the next band begins 2.45 eV above that.", "The remaining notes are on the crystal's structure and ground state.", "At its size, the gap in r²SCAN is typically 20 to 40% too narrow, by our tests, and can be under half the real one."]}, "run_times": {"this_property": ["Our DFT code, r²SCAN single point with density of states, 2 runs (16 atoms, 192 k-points, 675-point k-mesh for the density of states): 20 s each on 16 vCPUs (AMD EPYC).", "Of these, the runs added for the analysis of the shells (methods run: r²SCAN) used 5.3 vCPU-minutes.", "Of these, the runs added for the analysis of the band edges (methods run: r²SCAN) used 5.3 vCPU-minutes.", "A calculation may also rest on runs that weren't added for it."]}}